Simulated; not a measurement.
{"formula": "Rb2RaU2O7", "space_group": "I4/mmm", "property": "magnetic ground state among collinear orders", "method": {"name": "r²SCAN+U (U = 1 eV on uranium)", "program": "dft", "known_error": "On oxides and halides of Ce and uranium we have tested it on only two measured magnets, which are too few to give its error."}, "notes": ["The moments are spins alone, and a site's is that within a sphere whose radius is about 0.4 of its atom's shortest bond.", "A label such as O2 counts that element's sites, in the structure's order.", "The values with spin–orbit coupling rest on a further run, with no atom moved and the spins started along c. All the others leave it out. A small change in an actinide's spin doesn't show that the coupling matters little.", "Nearly all the compounds of Ra from which the hull is built are copies of like elements' compounds, so a missing competing phase is likelier than usual.", "The moments on uranium are the spins alone, without the orbital moment, which opposes the spin and is usually as large or larger. The real moments on uranium, and their order, may be quite different, or they may vanish.", "In our tests on UO₂, CeO₂ and CeF₃, the gap in r²SCAN+U was about 1 to 3 eV too narrow (against the measured gaps in Chen and Kaltsoyannis, J. Phys. Chem. C 126, 11426, 2022; Lukens et al., Chemical Science, 2023; and Itoh et al., Journal of Luminescence, 2009).", "With spin–orbit coupling a gap in r²SCAN+U is usually too narrow, so it needn't be nearer the real one than the gap without."], "caution": "Some of these results are doubtful; see the notes after them.", "values": {"magnetic_order": "antiferromagnetic", "kind_of_order_is_decided_in_this_method": true, "net_moment_μB_per_formula_unit": 0.0, "site_moments_μB": {"U": [0.85, -0.85], "O2": [0.04, -0.04]}, "with_spin_orbit": {"sizes_of_spin_moments_μB": {"U": 0.79}}, "without_it_on_the_same_k_points": {"sizes_of_spin_moments_μB": {"U": 0.85}}, "list_of_orders": [{"order": "the ground state's order (spins opposed in all of the U–U pairs at 4.41 Å, all at 4.44 Å and half at 7.66 Å)", "energy_meV_per_magnetic_atom": -9.0}, {"order": "spins opposed in half of the U–U pairs at 4.41 Å, all at 4.44 Å and half at 7.66 Å", "energy_meV_per_magnetic_atom": -6.3}, {"order": "spins opposed in all of the U–U pairs at 4.41 Å, none at 4.44 Å and half at 7.66 Å", "energy_meV_per_magnetic_atom": -5.3}, {"order": "spins opposed in none of the U–U pairs at 4.41 Å, all at 4.44 Å and none at 7.66 Å", "energy_meV_per_magnetic_atom": -3.7}, {"order": "parallel spins", "energy_meV_per_magnetic_atom": 0}]}, "structure": {"cell": {"a": 4.405, "c": 22.892}, "sites": [["Rb", "4e", 0, 0, 0.1926], ["Ra", "2a", 0, 0, 0], ["U", "4e", 0, 0, 0.4029], ["O", "2b", 0, 0, 0.5], ["O", "4e", 0, 0, 0.3168], ["O", "8g", 0, 0.5, 0.0891]], "relaxed_in": "r²SCAN+U (U = 1 eV on uranium)", "starting_structure": "a guess, made by putting other elements into another crystal's structure, with its cell estimated from like compounds, by learned potentials and a fit to DFT's volumes"}, "ground_state": {"method": "r²SCAN+U", "program": "dft", "energy_above_hull_meV_per_atom": 0}, "notes_on_the_results": {"notes": ["By their coarse meshes of k-points, the list's energies can be several meV off.", "Spins are opposed in all of the U–U pairs at 4.41 Å and in all at 4.44 Å. The pairs that O bridges at over 140° are U–O–U at 4.41 Å (171°) and 4.44 Å (180°), all opposed.", "This is the lowest state found from nine collinear starts. The list's distances and energies, per U, are from rougher runs with fewer k-points, on the structure relaxed from parallel spins. With the full k-points, and relaxed only where that promised a gain, this state lies 9.0 meV per U below parallel spins. Relaxing this order promised next to no gain, so its structure is the one to which the parallel start relaxed. The list leaves out further states, from −3.7 up.", "The electrons with a U may settle in several states, and this is the lowest that a search found in this cell."]}}